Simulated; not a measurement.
{"formula": "SrTcO3", "space_group": "Pnma", "property": "magnetic ordering temperature, exchange couplings and magnons", "method": {"name": "r²SCAN linear response, with a classical Monte Carlo", "program": "The DFT code and UppASD 6.0.2"}, "notes": ["The spins are turned slightly, with all the electrons free to relax, and the energy is mapped on E = −Σ J e·e over pairs of unit vectors, so a positive J favours parallel spins.", "The magnons are from linear spin-wave theory without anisotropy.", "The Curie–Weiss temperature is much rougher than an ordering temperature, and can have the wrong sign where couplings compete.", "A coupling's neighbours are the number of such pairs that an atom of its first site has, on average.", "With the same couplings, quantum spins S would have mean-field and Curie–Weiss temperatures (S + 1)/S times as large as these classical ones.", "The remaining notes are on the crystal's structure and ground state.", "r²SCAN can choose the wrong magnetic order, or give one to a crystal that really has none."], "caution": "The crystal's structure or ground state is in some doubt; see the notes after the results.", "structure": {"cell": {"a": 5.58, "b": 7.903, "c": 5.611}, "sites": [["Sr", "4c", 0.0148, 0.25, 0.4976], ["Tc", "4a", 0, 0, 0], ["O", "4c", 0.4962, 0.25, 0.5498], ["O", "8d", 0.2283, 0.5258, 0.7284]], "relaxed_in": "r²SCAN", "starting_structure": "a calculated one from the Materials Project"}, "values": {"neel_temperature_K": 755, "mean_field_temperature_K": 1010, "curie_weiss_temperature_K": -887, "model_keeps_the_order": true, "magnon_bandwidth_meV": 207, "fastest_magnon_speed_km_per_s": 74, "mean_spins_with_what_they_induce_μB": {"Tc": 2.56}, "chief_couplings": [{"pair": "Tc–Tc", "distance_Å": 3.95, "neighbours": 6, "spins": "opposed", "J_meV": -40.4}, {"pair": "Tc–Tc", "distance_Å": 5.59, "neighbours": 10, "spins": "parallel", "J_meV": 1.0}, {"pair": "Tc–Tc", "distance_Å": 5.61, "neighbours": 2, "spins": "parallel", "J_meV": 1.3}]}, "measured": ["The measured magnetic order is antiferromagnetic, in a G-type pattern, by neutron diffraction, on a powder (Rodriguez et al., Physical Review Letters, 2011).", "A real order can be non-collinear, or repeat over a longer distance than any of the few arrangements that are calculated.", "Measured on SrTcO3 (perovskite): Néel temperature 1023 K.", "Measured on SrTcO3 (Pm-3m): Néel temperature 1023 K."], "ground_state": {"method": "r²SCAN", "program": "dft", "energy_above_hull_meV_per_atom": 0, "magnetic_order": "antiferromagnetic"}, "notes_on_the_results": {"notes": ["In this calculation it is an insulator.", "All of one atom's couplings add up to: Tc +262 meV. In such a sum each counts as positive where it favours this order. The model fades them out between 7 and 14 Å, and each sum is of the faded ones, though the chief couplings are given whole. In the model, parallel spins lie 245 meV per spin above this order, with the structure held.", "In the model this order is stable against every small turn, so no spiral, canting or other order lies lower.", "The response is on a k-mesh of 90 points, with a smearing of 0.05 eV.", "Moments on 4d and 5d elements, here Tc, often shrink when they're turned far, which this model leaves out.", "The remaining notes are on the crystal's structure and ground state.", "Without a U, the gap in r²SCAN of a compound with moments on an open d shell can be several times too narrow."]}, "run_times": {"this_property": ["r²SCAN single point (20 atoms, 72 k-points, spin-polarised, light settings): 8 s on 16 vCPUs (AMD EPYC).", "r²SCAN single point with exchange couplings (20 atoms, 90 k-points, spin-polarised): 4.9 min on 16 vCPUs (Intel Xeon).", "UppASD, classical Heisenberg Monte Carlo temperature scan with the model's ground state and spin waves (4 spins and 356 couplings per cell, supercells of some thousands of spins): 2.5 min on 2 vCPUs (AMD EPYC).", "Together these used 86 vCPU-minutes."]}}